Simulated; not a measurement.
{"formula": "Mg3Hg2Se5", "space_group": "I-4m2", "property": "Pockels effect", "method": {"name": "r²SCAN perturbation theory for χ⁽²⁾, the Raman tensors and the Born charges, and r²SCAN+rVV10 finite displacements for the vibrations at Γ, in a clamped cell at 0 K and at low optical frequency", "program": "The DFT code, with our own scripts for combining those by Veithen, Gonze and Ghosez's formula", "known_error": "In our tests on three crystals whose gaps in r²SCAN are under 1.5 eV, CdSe's r was 0.9 times the measured one, GaAs's 1.4 times, and CuCl's had the wrong sign."}, "notes": ["r is in Voigt's notation, with x, y and z along a, b and c. Symmetry gives the entries that aren't listed, and all change sign in the inverted crystal.", "Each largest value is over all polarisations of the light and directions of the field. The field's sense, which isn't given, is the one that makes r positive, and its parts' signs follow that.", "A field E changes the refractive index n by −n³rE/2.", "The tests that give the known error had no compound of Hg.", "The values leave out spin–orbit coupling.", "The remaining notes are on the crystal's structure and ground state.", "Without spin–orbit coupling, a narrow gap in r²SCAN+rVV10 of a compound of Sb, Te, Hg or Tl can be too wide as well as too narrow."], "caution": "Some of these results are doubtful; see the notes after them.", "values": {"largest_r_pm_per_V": 7.72, "largest_n3r_pm_per_V": 120, "largest_n3r_over_the_permittivity_along_the_field_pm_per_V": 10.5, "of_the_largest_r": {"light_polarised": "at θ = 49° from z and φ = 0° from x", "field": "at θ = 67° from z and φ = 0° from x", "electrons_part_pm_per_V": 4.62, "ions_part_pm_per_V": 3.1, "clamped_permittivity_along_the_field": 12.1, "vibrations_that_give_most": [{"frequency_cm-1": 31, "part_pm_per_V": 2.96, "kinetic_energy": "50% on Se, 35% on Hg and 15% on Mg"}, {"frequency_cm-1": 139, "part_pm_per_V": 0.63, "kinetic_energy": "80% on Se and 19% on Hg"}, {"frequency_cm-1": 13, "part_pm_per_V": -0.6, "kinetic_energy": "84% on Hg and 15% on Se"}]}, "of_the_largest_n3r_over_the_permittivity": {"light_polarised": "at θ = 61° from z and φ = 0° from x", "field": "at θ = 40° from z and φ = 0° from x", "refractive_index": 2.523, "r_pm_per_V": 7.0, "electrons_part_pm_per_V": 4.41, "ions_part_pm_per_V": 2.58, "clamped_permittivity_along_the_field": 10.7, "vibrations_that_give_most": [{"frequency_cm-1": 31, "part_pm_per_V": 1.78, "kinetic_energy": "50% on Se, 35% on Hg and 15% on Mg"}, {"frequency_cm-1": 284, "part_pm_per_V": 0.47, "kinetic_energy": "80% on Mg and 19% on Se"}]}, "r_pm_per_V": {"r51": 7.19, "r13": 5.25}, "electrons_parts_pm_per_V": {"r51": 4.18, "r13": 3.64}, "ions_parts_pm_per_V": {"r51": 3.01, "r13": 1.61}, "refractive_indices_for_light_polarised": {"across c": 2.568, "along c": 2.396}}, "structure": {"cell": {"a": 4.264, "c": 29.909}, "sites": [["Mg", "2a", 0, 0, 0], ["Mg", "4e", 0, 0, 0.4035], ["Hg", "4e", 0, 0, 0.1972], ["Se", "2c", 0, 0.5, 0.25], ["Se", "4f", 0, 0.5, 0.0483], ["Se", "4f", 0, 0.5, 0.6441]], "relaxed_in": "r²SCAN+rVV10", "starting_structure": "a calculated one, made by putting other elements into a structure from the Materials Project or the Crystallography Open Database and relaxing it with the learned potential PET-OMat"}, "ground_state": {"method": "r²SCAN+rVV10", "program": "dft", "energy_above_hull_meV_per_atom": 32, "magnetic_order": "none"}, "notes_on_the_results": {"notes": ["The electrons' response keeps r²SCAN's own gap, which is about 1.0 eV on its k-mesh, though a mesh can miss the band edges. The cell is clamped, as above its acoustic resonances, so the part that a piezoelectric strain adds is left out.", "An error of 0.06 eV/Å² in the force constants could change the largest r by up to about 1.08 pm/V.", "The product n³r is largest for about the same light and field as r."]}, "run_times": {"this_property": ["r²SCAN DFPT Raman tensors and χ⁽²⁾ with their ground state (10 atoms, 49 k-points, 675-point k-mesh for the density and further k-points of its own for the field's response): 12 min on 16 vCPUs (AMD EPYC).", "r²SCAN+rVV10 finite-difference Γ-point phonons with their ground state (10 atoms, 100 k-points): 1.8 min on 16 vCPUs (AMD EPYC).", "r²SCAN DFPT permittivity and Born charges with their ground state (10 atoms, 100 k-points, 675-point k-mesh for the density and further k-points of its own for the field's response): 2.1 min on 16 vCPUs (AMD EPYC).", "Together these used 4.1 vCPU-hours."]}}